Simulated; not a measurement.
{"series": "Selective deposition: a molecule's loss from a layer of PhNMe₂ [N,N-dimethylaniline] on bare W(110), by each co-reactant", "what_changes": "the co-reactant", "about": "These values are gathered from the members' own records, and the series may have further members that aren't given here. A pair of members is compared in the methods that have both. The methods disagree on it if two put it in opposite orders, each by more than any stated margin, and it's otherwise too close to tell if one is within that margin. Signs are counted likewise. A percentage is null where the mean size is within the margin. Agreement between methods doesn't show that they're right.", "quantities": [{"quantity": "the energy of the fastest reaction's top, from the reactants, in eV", "methods_and_checks": ["Each member is the first loss from one small, full layer, of a molecule from its better-held half (or of the nearest pairs, for a disulfide). A molecule's going back as it came is left out of the losses by heat. Which sorts were searched depends on what lies near those molecules, such as a proton of the face's, so a difference between members may be their packings' doing. A lower path, or another reaction altogether, may exist. Plane-wave PAW DFT on slabs in the DFT code. Learned potentials proposed the structures, r²SCAN+rVV10 converged them, and any other method is a single point on those. Energies have no zero-point terms. The fastest of the searched reactions is taken for each member, by transition-state theory at 250 °C and 10 Pa, so its sort can change along the series. No rate can exceed the gas's collisions with a site. A star marks what is bound to the surface, and an amorphous face is one small patch, whose sites may not be typical. A product can fall back until its by-product leaves, or until a further step uses it up, which is assumed to take a second. An H atom that splits off an arriving molecule on a metal is assumed not to return. This method's transition states missed our check against measurements: r²SCAN+rVV10 put 18 of 19, mostly of small molecules on silicon and metals, lower against the gas than experiments do, and was off by 0.38 eV on average (76% of their mean size, or 3.7 decades in a rate at 250 °C), and rev-vdW-DF2 by 0.30 eV (59%). A second check judged r²SCAN+rVV10's mean errors by pass marks that we fixed beforehand. Its measurements are mostly of small molecules, and its desorptions mostly of weakly bound ones, near 200 K. The 55 free-energy barriers to desorption from metals were 22% off, mostly too high, which passes, but is no better than guessing one value for all (rev-vdW-DF2 was 30% off, mostly too low, and misses). Without Au and Ag r²SCAN+rVV10's error is 32%, which would miss. The 31 on bare oxides and graphite were 18% off, which passes (rev-vdW-DF2 was 29% off, and misses). The 20 prefactors of desorption were 1.5 decades off, mostly too high, which only just passes, but is no better than guessing one value for all. The 16 free-energy barriers to a first reaction on metals were 26% off, mostly too low, which misses (rev-vdW-DF2 was 26% off, mostly too low, and misses). The 14 free-energy barriers to a layer's decomposition on metals were 51% off, mostly too high, which misses, and is no better than guessing one value for all (rev-vdW-DF2 was 50% off, and misses). The worst was four times too high, in a perfect layer that left its fragments no free site, and 3 more layers gave no value. The 10 chances that a precursor reacts at a collision were 4.2 decades off, too high in 8, which misses, and is no better than guessing one value for all (rev-vdW-DF2 was 4.0 decades off, too high in 8, and misses). About half of those references are our estimates from the dose that saturates a face, whereas the calculation is for its best site. The 12 chances that H₂ or CH₄ reacts at a collision with a metal were 1.6 decades off, too high in 12, which passes (rev-vdW-DF2 was 1.0 decades off, too high in 10, and passes). The 43 full layers' densities were 27% off, which misses. On metals the outcome was right for 42 of 43 molecules that react on heating, and 18 of 27 that leave whole, which misses. Another 5 of its slowest cases hadn't ended. No rate was checked for a precursor of Mo, Ru or Hf, on a native oxide, or for any precursor on a layer. These are calculated steps on ideal slabs, and no forecast of whether or where a film grows, even where the methods agree. A rule that we built on such steps called 22 of 50 published cases of selective deposition rightly (44%), where always saying “no selectivity” gets 25."], "members": [{"member": "H₂O [water]", "note": "C₈H₁₀N* + H₂O → PhNMe₂ + OH*. Another proposed path, which might be lower, came to nothing in DFT. A stretch of its way has no located saddle, and a higher one may lie there. In r²SCAN+rVV10 its products lie 0.70 eV above that top, which can matter more to its rate. Its cell is the wider one. The layer is crowded, in that its weakest molecule gains 0.9 eV less than a lone one in r²SCAN+rVV10. Any one molecule's loss can relieve that, so a fast loss may only thin the layer. ", "r²SCAN+rVV10": 1.07, "rev-vdW-DF2": 1.13, "optB88-vdW": 1.08}]}, {"quantity": "the fastest reaction's barrier from the bound molecule, in eV", "methods_and_checks": ["Each member is the first loss from one small, full layer, of a molecule from its better-held half (or of the nearest pairs, for a disulfide). A molecule's going back as it came is left out of the losses by heat. Which sorts were searched depends on what lies near those molecules, such as a proton of the face's, so a difference between members may be their packings' doing. A lower path, or another reaction altogether, may exist. Plane-wave PAW DFT on slabs in the DFT code. Learned potentials proposed the structures, r²SCAN+rVV10 converged them, and any other method is a single point on those. Energies have no zero-point terms. The fastest of the searched reactions is taken for each member, by transition-state theory at 250 °C and 10 Pa, so its sort can change along the series. No rate can exceed the gas's collisions with a site. A star marks what is bound to the surface, and an amorphous face is one small patch, whose sites may not be typical. A product can fall back until its by-product leaves, or until a further step uses it up, which is assumed to take a second. An H atom that splits off an arriving molecule on a metal is assumed not to return. This method's transition states missed our check against measurements: r²SCAN+rVV10 put 18 of 19, mostly of small molecules on silicon and metals, lower against the gas than experiments do, and was off by 0.38 eV on average (76% of their mean size, or 3.7 decades in a rate at 250 °C), and rev-vdW-DF2 by 0.30 eV (59%). A second check judged r²SCAN+rVV10's mean errors by pass marks that we fixed beforehand. Its measurements are mostly of small molecules, and its desorptions mostly of weakly bound ones, near 200 K. The 55 free-energy barriers to desorption from metals were 22% off, mostly too high, which passes, but is no better than guessing one value for all (rev-vdW-DF2 was 30% off, mostly too low, and misses). Without Au and Ag r²SCAN+rVV10's error is 32%, which would miss. The 31 on bare oxides and graphite were 18% off, which passes (rev-vdW-DF2 was 29% off, and misses). The 20 prefactors of desorption were 1.5 decades off, mostly too high, which only just passes, but is no better than guessing one value for all. The 16 free-energy barriers to a first reaction on metals were 26% off, mostly too low, which misses (rev-vdW-DF2 was 26% off, mostly too low, and misses). The 14 free-energy barriers to a layer's decomposition on metals were 51% off, mostly too high, which misses, and is no better than guessing one value for all (rev-vdW-DF2 was 50% off, and misses). The worst was four times too high, in a perfect layer that left its fragments no free site, and 3 more layers gave no value. The 10 chances that a precursor reacts at a collision were 4.2 decades off, too high in 8, which misses, and is no better than guessing one value for all (rev-vdW-DF2 was 4.0 decades off, too high in 8, and misses). About half of those references are our estimates from the dose that saturates a face, whereas the calculation is for its best site. The 12 chances that H₂ or CH₄ reacts at a collision with a metal were 1.6 decades off, too high in 12, which passes (rev-vdW-DF2 was 1.0 decades off, too high in 10, and passes). The 43 full layers' densities were 27% off, which misses. On metals the outcome was right for 42 of 43 molecules that react on heating, and 18 of 27 that leave whole, which misses. Another 5 of its slowest cases hadn't ended. No rate was checked for a precursor of Mo, Ru or Hf, on a native oxide, or for any precursor on a layer. These are calculated steps on ideal slabs, and no forecast of whether or where a film grows, even where the methods agree. A rule that we built on such steps called 22 of 50 published cases of selective deposition rightly (44%), where always saying “no selectivity” gets 25."], "members": [{"member": "H₂O [water]", "note": "C₈H₁₀N* + H₂O → PhNMe₂ + OH*. Another proposed path, which might be lower, came to nothing in DFT. A stretch of its way has no located saddle, and a higher one may lie there. In r²SCAN+rVV10 its products lie 0.70 eV above that top, which can matter more to its rate. Its cell is the wider one. The layer is crowded, in that its weakest molecule gains 0.9 eV less than a lone one in r²SCAN+rVV10. Any one molecule's loss can relieve that, so a fast loss may only thin the layer. ", "r²SCAN+rVV10": 1.33, "rev-vdW-DF2": 1.36, "optB88-vdW": 1.37}]}, {"quantity": "the fastest reaction's effective free-energy barrier G at 250 °C and 10 Pa, in eV, such that its rate for a site is (kT/h) exp(−G/kT)", "methods_and_checks": ["Each member is the first loss from one small, full layer, of a molecule from its better-held half (or of the nearest pairs, for a disulfide). A molecule's going back as it came is left out of the losses by heat. Which sorts were searched depends on what lies near those molecules, such as a proton of the face's, so a difference between members may be their packings' doing. A lower path, or another reaction altogether, may exist. Plane-wave PAW DFT on slabs in the DFT code. Learned potentials proposed the structures, r²SCAN+rVV10 converged them, and any other method is a single point on those. Energies have no zero-point terms. The fastest of the searched reactions is taken for each member, by transition-state theory at 250 °C and 10 Pa, so its sort can change along the series. No rate can exceed the gas's collisions with a site. A star marks what is bound to the surface, and an amorphous face is one small patch, whose sites may not be typical. A product can fall back until its by-product leaves, or until a further step uses it up, which is assumed to take a second. An H atom that splits off an arriving molecule on a metal is assumed not to return. This method's transition states missed our check against measurements: r²SCAN+rVV10 put 18 of 19, mostly of small molecules on silicon and metals, lower against the gas than experiments do, and was off by 0.38 eV on average (76% of their mean size, or 3.7 decades in a rate at 250 °C), and rev-vdW-DF2 by 0.30 eV (59%). A second check judged r²SCAN+rVV10's mean errors by pass marks that we fixed beforehand. Its measurements are mostly of small molecules, and its desorptions mostly of weakly bound ones, near 200 K. The 55 free-energy barriers to desorption from metals were 22% off, mostly too high, which passes, but is no better than guessing one value for all (rev-vdW-DF2 was 30% off, mostly too low, and misses). Without Au and Ag r²SCAN+rVV10's error is 32%, which would miss. The 31 on bare oxides and graphite were 18% off, which passes (rev-vdW-DF2 was 29% off, and misses). The 20 prefactors of desorption were 1.5 decades off, mostly too high, which only just passes, but is no better than guessing one value for all. The 16 free-energy barriers to a first reaction on metals were 26% off, mostly too low, which misses (rev-vdW-DF2 was 26% off, mostly too low, and misses). The 14 free-energy barriers to a layer's decomposition on metals were 51% off, mostly too high, which misses, and is no better than guessing one value for all (rev-vdW-DF2 was 50% off, and misses). The worst was four times too high, in a perfect layer that left its fragments no free site, and 3 more layers gave no value. The 10 chances that a precursor reacts at a collision were 4.2 decades off, too high in 8, which misses, and is no better than guessing one value for all (rev-vdW-DF2 was 4.0 decades off, too high in 8, and misses). About half of those references are our estimates from the dose that saturates a face, whereas the calculation is for its best site. The 12 chances that H₂ or CH₄ reacts at a collision with a metal were 1.6 decades off, too high in 12, which passes (rev-vdW-DF2 was 1.0 decades off, too high in 10, and passes). The 43 full layers' densities were 27% off, which misses. On metals the outcome was right for 42 of 43 molecules that react on heating, and 18 of 27 that leave whole, which misses. Another 5 of its slowest cases hadn't ended. No rate was checked for a precursor of Mo, Ru or Hf, on a native oxide, or for any precursor on a layer. These are calculated steps on ideal slabs, and no forecast of whether or where a film grows, even where the methods agree. A rule that we built on such steps called 22 of 50 published cases of selective deposition rightly (44%), where always saying “no selectivity” gets 25."], "members": [{"member": "H₂O [water]", "note": "C₈H₁₀N* + H₂O → PhNMe₂ + OH*. Another proposed path, which might be lower, came to nothing in DFT. A stretch of its way has no located saddle, and a higher one may lie there. In r²SCAN+rVV10 its products lie 0.70 eV above that top, which can matter more to its rate. In r²SCAN+rVV10 that rate is 10^-10.2 s⁻¹. Its cell is the wider one. The layer is crowded, in that its weakest molecule gains 0.9 eV less than a lone one in r²SCAN+rVV10. Any one molecule's loss can relieve that, so a fast loss may only thin the layer. ", "r²SCAN+rVV10": 2.41, "rev-vdW-DF2": 2.4, "optB88-vdW": 2.35}]}]}